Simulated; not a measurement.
{"formula": "Co2PS3", "space_group": "P2_1", "property": "magnetic ground state among collinear orders", "method": {"name": "r²SCAN", "program": "dft", "known_error": "On metals of V to Ni other than oxides and halides in our tests, it told rightly whether a magnet has a net moment or is an antiferromagnet in 82 of 96, made strong magnets' net moments 14% too large on average, and gave moments to 13 of 22 that have no magnetic order. Its competing phases and elements may have used any of our builds. Put on one zero, their energies agreed within 0.13 meV per atom in nine of ten, but about one magnetic run in fifty ended in another state."}, "notes": ["The moments are spins alone, and a site's is that within a sphere whose radius is about 0.4 of its atom's shortest bond.", "A label such as Co1 counts that element's sites, in the structure's order.", "The polarisation is averaged over about 0.1 eV.", "Without a U, r²SCAN can turn an insulating sulfide or selenide with moments into a metal, as r²SCAN did GaV₄S₈ in our tests, though most such metals had no gap in HSE06 either.", "r²SCAN can give a metal moments that are too large, or that the real one lacks, and can choose the wrong order."], "caution": "Some of these results are doubtful; see the notes after them.", "values": {"magnetic_order": "ferromagnetic", "kind_of_order_is_decided_in_this_method": true, "net_moment_μB_per_formula_unit": 1.0, "magnetisation_T": 0.14, "site_moments_μB": {"Co1": 0.19, "Co2": 0.89, "P": -0.04}, "spin_polarisation_at_fermi_level_percent": 100, "whole_band_gap_of_the_insulating_spin_eV": 1.61, "list_of_orders": [{"order": "parallel spins", "energy_meV_per_magnetic_atom": 0}, {"order": "spins opposed in none of the Co2–Co2 pairs at 3.87 Å and all at 5.41 Å", "energy_meV_per_magnetic_atom": 14.8}, {"order": "spins opposed in 1/4 of the Co2–Co2 pairs at 3.87 Å and none at 5.41 Å", "energy_meV_per_magnetic_atom": 38}, {"order": "spins opposed in all of the Co2–Co2 pairs at 3.87 Å and all at 5.41 Å", "energy_meV_per_magnetic_atom": 54}]}, "structure": {"cell": {"a": 5.414, "b": 5.465, "c": 5.506, "beta": 90.76}, "sites": [["Co", "2a", 0.0005, 0, 0.2455], ["Co", "2a", 0.496, 0.5036, 0.2489], ["P", "2a", 0.1115, 0.6172, 0.1341], ["S", "2a", 0.1115, 0.8893, 0.6377], ["S", "2a", 0.383, 0.1143, 0.1395], ["S", "2a", 0.3847, 0.3915, 0.6419]], "relaxed_in": "r²SCAN", "starting_structure": "a calculated one from the Materials Project"}, "ground_state": {"method": "r²SCAN", "program": "dft", "energy_above_hull_meV_per_atom": 36}, "notes_on_the_results": {"notes": ["By their coarse meshes of k-points, the list's energies can be several meV off.", "This is the lowest state found from 19 collinear starts. The list's distances and energies, per magnetic atom, are from rougher runs with fewer k-points, on the structure relaxed from parallel spins. With the two compared states relaxed and with the full k-points, the best other state lies 15.2 meV per magnetic atom higher. The list leaves out further states, from +60 up. The atoms that count as magnetic here are half of the Co.", "It is a half-metal, with its gap in the minority spin."]}}